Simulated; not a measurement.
{"formula": "Sr2Pt3In4", "space_group": "P-62m", "property": "surface energy and work function", "of": {"face": "(2 1 -3 0)", "terminations": ["In, with In (out of PtIn2) at 0.60 Å, Pt at 0.86 Å, Pt (out of PtIn) at 1.24 Å, In at 1.79 Å, SrIn (out of SrPtIn) at 2.02 Å, SrPt (out of SrPtIn) at 2.39 Å, In at 2.73 Å, Pt (out of Sr2Pt) at 3.21 Å and Sr at 3.31 Å beneath it as cut", "2 Sr (out of Sr2Pt), with Pt at 0.30 Å, In (out of SrPtIn) at 0.80 Å, Pt (out of SrPtIn) at 1.12 Å, In at 1.23 Å, Pt at 1.50 Å, In at 1.63 Å, In (out of PtIn) at 1.86 Å, PtIn (out of PtIn2) at 2.48 Å, In at 2.63 Å, In at 2.74 Å, 2 In at 2.96 Å, Pt at 3.06 Å and Sr at 3.24 Å beneath it as cut"]}, "method": {"name": "r²SCAN on a slab", "program": "dft", "known_error": "In our r²SCAN tests, work functions were 0.2 eV too low on average and up to 0.7 (37 faces of 16 crystals), and five elements' mean surface energies within 21% of measurement; compounds' are untested."}, "notes": ["The surface stress is rough: in our test on one face of a metal, it went from 0.8 to 1.9 N/m with the mesh and the thickness.", "The cut isn't flat, but goes round some atoms.", "The cut breaks 21.5 Sr–In (3.41 to 3.71 Å), 8.5 Sr–Pt (2.94 to 3.54 Å), 6.2 Pt–In (2.67 to 2.79 Å) and 2.3 In–In (3.16 Å) bonds per nm², for the two new faces together.", "The slab's two sides differ, so its energy and stress are their means, and any pair of numbers is in the order of the terminations.", "The slab is bare and stoichiometric. A learned potential (PET-OMat) chose its cut and starting positions, from which r²SCAN relaxed it, with its middle held. A reconstruction may have been missed, and no other thickness was tried.", "The values leave out spin–orbit coupling."], "values": {"mean_surface_energy_J_per_m2": 0.94, "work_function_eV": [3.34, 3.08], "mean_tensile_surface_stress_averaged_over_directions_N_per_m": 0.9, "outer_atoms_move_out_from_slab_middle_A": [{"In": 0.0}, {"Sr": {"least": -0.35, "greatest": 0.13}}]}, "structure": {"cell": {"a": 14.725, "c": 4.544}, "sites": [["Sr", "2c", "1/3", "2/3", 0], ["Sr", "3f", 0.4482, 0, 0], ["Sr", "3g", 0.8131, 0, 0.5], ["Pt", "3f", 0.1815, 0, 0], ["Pt", "3f", 0.6476, 0, 0], ["Pt", "6k", 0.1698, 0.4823, 0.5], ["In", "1a", 0, 0, 0], ["In", "3g", 0.2772, 0, 0.5], ["In", "6j", 0.1839, 0.3793, 0], ["In", "6k", 0.1245, 0.645, 0.5]], "relaxed_in": "r²SCAN", "starting_structure": "a calculated one from the Materials Project", "slab": {"atoms": 108, "thickness_A": 14.5, "surface_cell": {"a": 4.54, "b": 38.96, "gamma": 90.0}}}, "ground_state": {"method": "r²SCAN", "program": "dft", "energy_above_hull_meV_per_atom": 0, "magnetic_order": "none"}, "notes_on_the_results": {"notes": ["Another cut of this face gives 0.92 J/m², as the mean of its two sides."]}, "run_times": {"this_property": ["The learned potential PET-OMat, first guess at the structure, which DFT may not use (36 atoms): 9 s on 4 vCPUs (Intel Xeon).", "The learned potential PET-OMat, screening and relaxations of candidate slabs, 4 runs (at most 112 atoms): from 58 s (1 face) to 3.9 min (7 faces) on 16 vCPUs, summing to 7.3 min.", "r²SCAN relaxation in a fixed cell (36 atoms, 24 k-points, cell with vacuum, 5 steps): 3.2 min on 4 vCPUs (Intel Xeon 6975P-C).", "r²SCAN relaxation in a fixed cell, 4 runs (cell with vacuum): from 4.6 min (72 atoms, 16 k-points, 5 steps) to 11 min (108 atoms, 8 k-points, 5 steps) on 16 vCPUs (Intel Xeon), summing to 31 min.", "r²SCAN single point, 3 runs (36 atoms): from 2.5 min (48 k-points, cell with vacuum) to 6.7 min (336 k-points) on 4 vCPUs, summing to 12 min.", "r²SCAN single point (36 atoms, 288 k-points): 9 s on one H100 GPU.", "r²SCAN single point, 4 runs (cell with vacuum): from 5.0 min (72 atoms, 36 k-points) to 17 min (108 atoms, 24 k-points) on 16 vCPUs (Intel Xeon), summing to 41 min.", "Together these used 22 vCPU-hours and 9 s of an H100.", "These runs were for 5 cuts of its faces together."]}}